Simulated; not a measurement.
{"formula": "Ti2Mn2CoRhSi2", "space_group": "P-4m2", "property": "elastic stiffness", "method": {"name": "r²SCAN, from the stresses under strains of about 1% with the atoms relaxed, at 0 K", "program": "dft", "known_error": "In our tests of r²SCAN on semiconductors and insulators without moments, the bulk modulus was typically 6% from the measured one (167 crystals), and the shear modulus 4%, mostly too high (57). The strained cells have tetrahedra with Blöchl's correction."}, "notes": ["The constants are the independent ones, in Voigt's notation, with x along a and y in the plane of a and b.", "The first three moduli are a polycrystal's, as Hill's means of Reuss's and Voigt's bounds, and they give the sound speeds and the Debye temperature. The hydrostatic bulk modulus is a single crystal's, in the limit of zero pressure. The minimum conductivity is Cahill's estimate of what vibrations alone would carry in the same solid fully disordered, at high temperature, and isn't the crystal's.", "An elastically stable crystal can still have unstable vibrations.", "The remaining notes are on the crystal's structure and ground state.", "r²SCAN puts the magnetic metals Cr, Fe and Co too low in energy beside many of their compounds, so one that has been made can seem unstable, most of all where that element is among its competing phases.", "In an intermetallic compound, boride, carbide or silicide of a transition metal, the gap in r²SCAN can be too wide as well as too narrow."], "structure": {"cell": {"a": 4.078, "c": 5.778}, "sites": [["Ti", "2g", 0, 0.5, 0.2431], ["Mn", "1a", 0, 0, 0], ["Mn", "1c", 0.5, 0.5, 0.5], ["Co", "1b", 0.5, 0.5, 0], ["Rh", "1d", 0, 0, 0.5], ["Si", "2g", 0, 0.5, 0.7559]], "relaxed_in": "r²SCAN", "starting_structure": "a calculated one from the Open Quantum Materials Database"}, "values": {"bulk_modulus_GPa": 239, "shear_modulus_GPa": 143, "young_modulus_GPa": 359, "poisson_ratio": 0.25, "elastically_stable": true, "elastic_constants_GPa": {"C11": 426, "C12": 151, "C13": 138, "C33": 443, "C44": 138, "C66": 153}, "density_g_per_cm3": 7.32, "hydrostatic_bulk_modulus_GPa": 239, "bulk_modulus_bounds_GPa": [239, 239], "shear_modulus_bounds_GPa": [143, 144], "universal_anisotropy_index": 0.01, "bulk_over_shear_modulus": 1.67, "young_moduli_along_x_y_z_GPa": [353, 353, 376], "linear_compressibilities_along_x_y_z_per_TPa": [1.4, 1.4, 1.38], "longitudinal_sound_speed_km_per_s": 7.67, "transverse_sound_speed_km_per_s": 4.43, "mean_sound_speed_km_per_s": 4.91, "debye_temperature_K": 639, "minimum_lattice_thermal_conductivity_W_per_m_K": 1.8}, "ground_state": {"method": "r²SCAN", "program": "dft", "energy_above_hull_meV_per_atom": 83, "magnetic_order": "none"}, "run_times": {"this_property": ["r²SCAN relaxation in a fixed cell for the elastic constants, 4 runs (8 atoms, 3,468 k-points): from 55 s to 72 s (both of those: 4 steps) on 16 vCPUs (Intel Xeon), summing to 4.2 min."]}}